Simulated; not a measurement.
{"formula": "Mn2CoSi", "space_group": "I4/mmm", "property": "magnetocrystalline anisotropy and orbital moments", "method": {"name": "r²SCAN with spin–orbit coupling, in the projected form, by second variation, summed by tetrahedra, without the spins' canting", "program": "dft", "known_error": "On 20 ferromagnetic metals in our tests, given their measured structures and orders, it had the measured easy direction for 16 and the anisotropy constant within a factor of two for 10, but another order can reverse its sign. r²SCAN has no unique form for spins that can tilt. On 60 random magnets with small cells, in the DFT code but with smearing, older PAW data and coarser k-meshes, the spin–orbit part in its multicollinear form, which we trust less, differed from the projected form's by a median of 21%, and had the other sign for 6."}, "notes": ["The anisotropy field is 2K/M, the magnetic hardness is √(K/μ₀M²), and the bound on the energy product is for a coercivity as large as that field.", "The anisotropy is for 0 K, and includes the dipolar energy. We haven't tested the orbital moments against measurements.", "The remaining notes are on the crystal's structure and ground state.", "r²SCAN puts the magnetic metals Cr, Fe and Co too low in energy beside many of their compounds, so one that has been made can seem unstable, most of all where that element is among its competing phases.", "r²SCAN can give a metal moments that are too large, or that the real one lacks, and can choose the wrong order.", "r²SCAN's large moments on Mn made several metals' volumes over 5% too large in our tests."], "values": {"anisotropy_constant_MJ_per_m3": 0.28, "anisotropy_energy_meV_per_magnetic_atom": 0.026, "easy_axis": "c", "direction_is_clear_of_the_k_point_error": true, "anisotropy_field_T": 0.91, "magnetic_hardness_parameter": 0.77, "bound_on_the_energy_product_kJ_per_m3": 116, "spin_magnetisation_T": 0.76, "orbital_moments_μB": {"spins along c": {"Mn1": 0.027, "Mn2": 0.015, "Co": 0.031}, "spins along a": {"Mn1": 0.024, "Mn2": 0.012, "Co": 0.038}}}, "structure": {"cell": {"a": 3.95, "c": 11.72}, "sites": [["Mn", "4c", 0, 0.5, 0], ["Mn", "4e", 0, 0, 0.1283], ["Co", "4d", 0, 0.5, 0.25], ["Si", "4e", 0, 0, 0.3657]], "relaxed_in": "r²SCAN", "starting_structure": "a calculated one from the Alexandria database"}, "ground_state": {"method": "r²SCAN", "program": "dft", "energy_above_hull_meV_per_atom": 52, "magnetic_order": "ferrimagnetic"}, "notes_on_the_results": {"notes": ["In the calculated order, spins are parallel out to 2.44 Å, and opposed in all of the Mn1–Mn2 pairs at 2.48 Å and in none of the Co–Co pairs at 2.79 Å. An element's sites are numbered as they come in the structure. The real crystal's pattern can be another.", "Spin–orbit coupling is added to the collinear state by second variation. In r²SCAN the spin moments within atomic spheres are Mn1 −1.72, Mn2 3.32, Co 1.38, Si 0.03 μB. The magnetic atoms are taken to be those of Mn1, Mn2 and Co.", "The easy axis is c. Spins at right angles to it, along a, cost 0.0265 meV per magnetic atom more, so K = 0.278 MJ/m³.", "In meV per magnetic atom, the energy along a less that along c is made of +0.049 from spin–orbit coupling in second variation with smearing, +0.000 from removing the smearing and −0.023 from the dipolar fields between the atoms (without a sample's shape). Half the change in each element's spin–orbit energy is Mn +0.042, Co +0.007, Si +0.000. That splits what two elements cause together equally between them, and would add up to the first part if second order were exact.", "Orbital moments are means over a site's atoms, projected on orthogonalised (Löwdin) atomic orbitals, in second variation, and positive where parallel to the atom's spin.", "The dipolar part is summed over the spin density of the run without spin–orbit coupling. It leaves out each atom's field on itself, taking an atom to be all the points that lie nearest to it. With touching spheres as the atoms, it would be −0.022 meV per magnetic atom, in place of −0.023.", "In its projected form, r²SCAN sees the spin density only along the direction that is being tested, so a tilt of the spins away from that direction has no exchange field. Symmetry lets the spins cant when they lie along some of these directions. The projected form leaves out the energy of that canting, which can exceed the whole anisotropy, and reverse its sign.", "The finest k-mesh has 4,096 points. The directions' energies are summed on it by tetrahedra, which have no smearing but converge more slowly with the k-mesh. The density, the spin and orbital moments and the elements' shares have a Gaussian smearing of 0.1 eV. The PAW data and the cutoff, of 561 eV, are the defaults of the DFT code."]}, "run_times": {"this_property": ["r²SCAN single point (8 atoms, 512 k-points, spin-polarised): 35 s on 4 vCPUs (Intel Xeon).", "NumPy and SciPy, dipolar sum over the spin density: 6 s on 4 vCPUs (Intel Xeon).", "r²SCAN single point with force-theorem magnetic anisotropy, continued from the converged state, 2 runs (8 atoms, 512 k-points, spin-polarised): 88 s and 5.7 min (4,096-point k-mesh for the non-self-consistent bands) on 4 vCPUs (Intel Xeon).", "Together these used 31 vCPU-minutes."]}}